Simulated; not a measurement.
{"formula": "HgSb4S8", "space_group": "C2/m", "property": "relaxed structure and ground state", "method": {"name": "LDA", "program": "dft", "in_general": "The crystal is relaxed with density functional theory in a plane-wave PAW code, using LDA, the local density approximation, with spin. DFT starts from a learned potential's guess (PET-MAD or PET-OMat) where that lies near the starting structure, and from the starting structure too where the guess goes far. A few collinear magnetic orders are tried wherever a moment survives, and the relaxation keeps the starting symmetry unless such an order lowers it. All this is at 0 K, for perfectly ordered crystals, without zero-point energy, spin–orbit coupling, a Hubbard U or long-range dispersion forces.", "caveats": ["Its PAW files were made for PBE, and in tests two programs' LDA formation energies typically differed by 0.01 eV per atom, and by 0.02 in oxides."]}, "structure": {"cell": {"a": 14.89, "b": 3.854, "c": 11.179, "beta": 115.4}, "sites": [["Hg", "2a", 0, 0, 0], ["Sb", "4i", 0.3337, 0, 0.1574], ["Sb", "4i", 0.3726, 0, 0.5803], ["S", "4i", 0.0249, 0, 0.8079], ["S", "4i", 0.0763, 0, 0.5557], ["S", "4i", 0.2257, 0, 0.3594], ["S", "4i", 0.3073, 0, 0.9211]], "relaxed_in": "LDA", "starting_structure": "a measured one from the Crystallography Open Database", "before_relaxation": {"space_group": "C2/c", "cell": {"a": 21.426, "b": 3.995, "c": 30.154, "beta": 104.26}, "sites": [["Hg", "4a", 0, 0, 0], ["Hg", "4e", 0, 0.4966, 0.25], ["Sb", "8f", 0.0747, 0.062, 0.8695], ["Sb", "8f", 0.0751, 0.4411, 0.1194], ["Sb", "8f", 0.2133, 0.435, 0.0423], ["Sb", "8f", 0.2137, 0.1015, 0.7917], ["S", "8f", 0.0394, 0.0128, 0.6727], ["S", "8f", 0.0387, 0.4879, 0.4226], ["S", "8f", 0.0936, 0.0013, 0.5595], ["S", "8f", 0.0937, 0.4915, 0.3101], ["S", "8f", 0.1814, 0.4673, 0.2278], ["S", "8f", 0.1817, 0.0138, 0.978], ["S", "8f", 0.2224, 0.0226, 0.6487], ["S", "8f", 0.2219, 0.4866, 0.8986]]}}, "values": {"volume_Å3_per_atom": 22.29, "density_g_per_cm3": 5.41, "formation_energy_eV_per_atom": -0.281, "band_gap_eV": 0.75, "least_direct_gap_eV": 1.07, "magnetic_order": "none"}, "measured": ["The calculation began from the structure of COD 9017849 (Borisov et al., Crystallography Reports 55, 224, 2010)."], "notes_on_the_results": {"notes": ["Relaxed HgSb₄S₈: space group C2/m, 13 atoms in the primitive cell, 22.29 Å³ per atom, 5.41 g/cm³", "The crystal began in space group C2/c with 52 atoms in the primitive cell, and ended within 0.03 Å of this higher symmetry.", "Neighbours: Hg has 6 S (2 at 2.33 and 4 at 3.25 Å, the nearest two 180° apart). Sb1 has 6 S (5 at 2.50 to 2.76 and 1 at 3.29 Å) [2 more S at 3.48 Å]. Sb2 has 7 S (5 at 2.50 to 2.76 and 2 at 3.22 Å) [2 more S at 3.70 Å]. S1 has 1 Hg at 2.33 Å and 4 Sb (2 at 2.76 and 2 at 3.22 Å). S2 has 1 S at 2.07 Å and 2 Sb at 2.76 Å. S3 has 4 Sb (1 at 2.50, 2 at 2.68 and 1 at 3.29 Å). S4 has 3 Sb (1 at 2.50 and 2 at 2.70 Å) and 2 Hg at 3.25 Å. The shortest Sb–Sb distance is 3.83 Å and Hg–Hg 3.85 Å.", "The strongest bonds, judged by their lengths, form layers, and the shortest contact between those is Sb–S at 3.22 Å.", "DFT ends in this structure both from the starting structure and from a learned potential's guess.", "Formation energy: −0.281 eV per atom, from solid Hg (space group R-3m), rhombohedral Sb (space group R-3m) and orthorhombic S₈ (space group Fddd).", "Magnetism: no moments survive from a start with parallel spins.", "Band gap (LDA): 0.75 eV, indirect, from Γ to a point near k = (0.62, 0, −0.15). At their nearest, the two edges' k-points lie 0.26 Å⁻¹ apart. The least direct gap is 1.07 eV, at a point near k = (0.43, 0, −0.16). Here k is in the reciprocal axes of the conventional cell."]}, "run_times": {"this_calculation": ["The learned potential PET-MAD, first guess at the structure, which DFT may not use (52 atoms): 16 s on 4 vCPUs (Intel Xeon).", "LDA single point, 4 runs (52 atoms): from 14 s (12 k-points, spin-polarised) to 44 s (80 k-points) on 16 vCPUs, summing to 1.8 min.", "LDA single point, 2 runs (13 atoms): 11 s (36 k-points, spin-polarised) and 16 s (160 k-points) on 4 vCPUs (Intel Xeon).", "LDA relaxation, 7 runs: from 6 s (13 atoms, 81 k-points, 5 steps) to 46 s (52 atoms, 20 k-points, 8 steps) on 16 vCPUs, summing to 2.7 min.", "LDA single point with band energies (13 atoms, 108 k-points, bands at 132 k-points): 8 s on 16 vCPUs (AMD EPYC).", "LDA single point with band energies, 3 runs (13 atoms, 108 k-points): from 14 s (bands at 10 k-points) to 23 s (bands at 64 k-points) on 4 vCPUs (Intel Xeon), summing to 58 s.", "Together these used 80 vCPU-minutes."]}}